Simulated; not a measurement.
{"formula": "RhGeTe3", "space_group": "R-3", "property": "band gap", "method": {"name": "HSE06, without phonons or spin–orbit coupling, but for the values that name the coupling", "program": "dft"}, "notes": ["HSE06's band edges were sought on its k-mesh, at points where the ground state's bands lie at or near their edges, and where its own levels pointed to a narrower gap. So a place that symmetry doesn't fix is usually taken from those bands, and is only rough.", "The change that spin–orbit coupling makes to the gap is from HSE06 made self-consistent with it.", "Coordinates of k are in the reciprocal axes of the conventional cell."], "structure": {"cell": {"a": 6.815, "c": 19.986}, "sites": [["Rh", "6c", 0, 0, 0.1652], ["Ge", "6c", 0, 0, 0.4403], ["Te", "18f", 0.0042, 0.3801, 0.4192]], "relaxed_in": "r²SCAN+rVV10", "starting_structure": "a calculated one from the Alexandria database"}, "values": {"band_gap_eV": 0.6, "gap_type": "indirect", "valence_top_at": "Γ", "conduction_bottom_at": "near k = (0.16, 0.24, 1.23)", "least_direct_gap_eV": 1.23, "least_direct_gap_at": "near k = (0.19, 0.17, 0.88)", "band_gap_with_spin_orbit_eV": 0.36, "least_direct_gap_with_spin_orbit_eV": 1.12}, "ground_state": {"method": "r²SCAN+rVV10", "program": "dft", "energy_above_hull_meV_per_atom": 26, "band_gap_eV": 0.31, "band_gap_with_spin_orbit_eV": 0.11, "magnetic_order": "none"}, "notes_on_the_results": {"on_the_method": {"known_error": "In our tests on 13 compounds of Ru, Rh or Os without moments, to which it gave under 2.3 eV, HSE06's gap was always wider than the measured one, by 0.35 eV on average."}}, "run_times": {"this_property": ["HSE06 single point with band energies, 2 runs (10 atoms): 14 s (16 k-points, bands at 2 k-points) and 33 s (4×4×4 k-mesh, bands at 3 k-points) on 16 vCPUs (AMD EPYC).", "HSE06 single point (10 atoms, 4×4×4 k-mesh): 40 s on 16 vCPUs (AMD EPYC).", "HSE06+SOC single point with band energies (10 atoms, 16 k-points, bands at 2 k-points): 1.8 min on 16 vCPUs (AMD EPYC).", "Together these used 52 vCPU-minutes."]}}